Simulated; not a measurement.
{"formula": "BaSrCrO4", "space_group": "P2_1/m", "property": "phonon spectrum", "method": {"name": "harmonic phonons by finite displacements in r²SCAN+U", "program": "Our DFT code for the forces and phonopy 4.13 for the interpolation, with our own scripts for the force constants and sums", "known_error": "In our tests of r²SCAN, 11 of 136 crystals with a measured structure had an imaginary mode, and in 7 crystals whose lowest mode was at 20i to 73i cm⁻¹, VASP's lay within 9 cm⁻¹ of it."}, "notes": ["The force constants are from frozen waves at 8 distinct wavevectors, on a superlattice that is at least 11 Å across.", "Its magnetic state has less symmetry than its space group, as has any distortion that comes with it, which can split modes, and where it makes two kinds of one named point, the softer is listed.", "The LO–TO splitting is from Born charges and ε∞ found by perturbation theory in our DFT code with PBEsol+U, on the crystal as relaxed in PBEsol+U, with a U of 2.8 eV on Cr, so the longitudinal modes and the highest frequency are less sure than the rest.", "The optical frequencies at Γ are without the shift of the longitudinal modes.", "The zone's boundary is listed only where a wave doubles the cell.", "The dispersion's lines are in the reciprocal axes of the conventional cell, and run from Γ up to the wave that doubles the primitive cell. A point with * is interpolated, which is least sure for the lowest branches, and can make a real mode imaginary. At ζ = 0 the longitudinal modes have their shift for that direction. The moments make some equivalent directions unlike. Each line is only one of those, and its indices don't say which.", "A negative frequency is an imaginary one.", "Wavevectors q are in the reciprocal axes of the conventional cell.", "The remaining notes are on the crystal's structure and ground state.", "In our tests on oxides, the gap in r²SCAN with a U missed measured ones by 0.5 eV on average, and was about as often too wide as too narrow.", "r²SCAN+U can choose the wrong magnetic order, or give one to a crystal that really has none."], "caution": "Some of these results are doubtful; see the notes after them.", "structure": {"cell": {"a": 5.899, "b": 5.859, "c": 7.255, "beta": 108.8}, "sites": [["Ba", "2e", 0.2108, 0.25, 0.4308], ["Sr", "2e", 0.3039, 0.25, 0.9613], ["Cr", "2e", 0.7498, 0.25, 0.8123], ["O", "2e", 0.9173, 0.25, 0.0597], ["O", "2e", 0.9351, 0.25, 0.6623], ["O", "4f", 0.4571, 0.5191, 0.2384]], "relaxed_in": "r²SCAN+U (U = 1 eV on Cr)", "starting_structure": "a calculated one from the Alexandria database"}, "values": {"has_imaginary_modes": true, "most_imaginary_frequency_cm-1": -62, "most_imaginary_at": "Γ", "highest_frequency_cm-1": 806, "optical_frequencies_at_gamma_cm-1": [-62, 71, 73, 79, 86, 87, 91, 113, 140, 147, 152, 163, 167, 178, 180, 188, 204, 204, 215, 216, 226, 252, 286, 288, 313, 323, 325, 340, 350, 397, 400, 651, 659, 682, 688, 703, 721, 751, 762], "highest_longitudinal_frequency_at_gamma_cm-1": 804, "frequencies_at_zone_boundary_cm-1": {"q = (1/2, 0, 1/2)": [-59, -28, 45, 60, 61, 66, 96, 101, 105, 117, 119, 127, 140, 143, 147, 178, 183, 184, 198, 201, 213, 216, 218, 224, 263, 284, 292, 316, 319, 320, 365, 368, 384, 409, 655, 655, 698, 707, 723, 740, 750, 777], "q = (0, 0, 1/2)": [-52, 43, 50, 58, 65, 78, 86, 93, 105, 109, 120, 126, 137, 142, 152, 178, 183, 194, 204, 206, 212, 217, 224, 224, 256, 278, 295, 319, 320, 328, 346, 370, 393, 400, 654, 655, 691, 704, 708, 741, 751, 806], "q = (1/2, 0, 0)": [-47, -27, 60, 63, 67, 77, 84, 88, 95, 122, 123, 130, 142, 155, 157, 165, 174, 190, 198, 199, 214, 216, 220, 226, 263, 276, 302, 318, 323, 326, 334, 365, 394, 419, 650, 659, 683, 691, 744, 748, 753, 780], "q = (0, 1/2, 0)": [37, 37, 56, 56, 77, 77, 82, 82, 109, 109, 130, 130, 150, 150, 170, 170, 176, 176, 200, 200, 213, 214, 227, 227, 287, 287, 302, 302, 332, 333, 367, 367, 380, 380, 678, 678, 688, 688, 726, 726, 753, 753], "q = (0, 1/2, 1/2)": [45, 45, 69, 69, 81, 81, 103, 103, 116, 116, 125, 125, 140, 140, 163, 163, 178, 179, 196, 196, 218, 218, 231, 231, 282, 282, 310, 310, 333, 333, 360, 360, 372, 373, 675, 675, 683, 684, 734, 734, 761, 761], "q = (1/2, 1/2, 1/2)": [61, 61, 68, 68, 89, 89, 104, 104, 113, 113, 118, 118, 134, 134, 163, 163, 177, 178, 202, 202, 212, 212, 231, 231, 288, 289, 303, 303, 316, 316, 360, 361, 389, 389, 691, 692, 705, 705, 713, 714, 752, 753], "q = (1/2, 1/2, 0)": [62, 62, 74, 74, 82, 82, 96, 96, 103, 103, 130, 130, 146, 146, 157, 157, 179, 179, 204, 204, 211, 211, 233, 233, 288, 288, 305, 305, 320, 320, 362, 362, 381, 381, 685, 686, 690, 691, 725, 725, 760, 761]}, "dispersion_cm-1": {"(ζ, 0, 0)": {"ζ = 0": [-62, 0, 0, 0, 71, 73, 79, 87, 91, 95, 113, 140, 147, 155, 163, 167, 180, 186, 197, 204, 204, 216, 226, 252, 262, 286, 288, 313, 323, 325, 350, 353, 400, 426, 651, 659, 686, 688, 703, 751, 756, 793], "ζ = 1/4*": [-57, -6, 40, 59, 61, 70, 86, 87, 93, 104, 120, 136, 147, 156, 158, 168, 177, 191, 193, 202, 208, 213, 221, 247, 259, 278, 297, 321, 322, 327, 333, 365, 395, 423, 651, 659, 684, 691, 719, 752, 755, 788], "ζ = 1/2": [-47, -27, 60, 63, 67, 77, 84, 88, 95, 122, 123, 130, 142, 155, 157, 165, 174, 190, 198, 199, 214, 216, 220, 226, 263, 276, 302, 318, 323, 326, 334, 365, 394, 419, 650, 659, 683, 691, 744, 748, 753, 780]}, "(0, ζ, 0)": {"ζ = 0": [0, 0, 0, 15, 73, 79, 86, 87, 91, 113, 128, 140, 147, 152, 164, 167, 178, 180, 188, 204, 215, 216, 217, 226, 270, 288, 313, 323, 324, 325, 340, 350, 397, 400, 659, 682, 688, 703, 714, 724, 751, 762], "ζ = 1/6*": [-4, 22, 28, 43, 76, 77, 79, 89, 100, 110, 134, 137, 143, 153, 163, 167, 179, 179, 188, 203, 213, 214, 220, 230, 274, 289, 309, 315, 326, 330, 346, 352, 395, 397, 662, 683, 687, 701, 717, 724, 751, 760], "ζ = 1/4*": [5, 32, 40, 54, 74, 79, 80, 86, 105, 108, 134, 138, 140, 153, 163, 167, 177, 179, 189, 203, 212, 213, 221, 233, 278, 290, 306, 310, 327, 333, 351, 355, 391, 394, 666, 683, 685, 698, 720, 725, 751, 758], "ζ = 1/2": [37, 37, 56, 56, 77, 77, 82, 82, 109, 109, 130, 130, 150, 150, 170, 170, 176, 176, 200, 200, 213, 214, 227, 227, 287, 287, 302, 302, 332, 333, 367, 367, 380, 380, 678, 678, 688, 688, 726, 726, 753, 753]}, "(0, 0, ζ)": {"ζ = 0": [-62, 0, 0, 0, 71, 73, 79, 87, 88, 91, 113, 140, 147, 163, 167, 171, 180, 181, 204, 204, 215, 216, 226, 229, 252, 286, 288, 313, 323, 332, 350, 354, 400, 410, 651, 659, 688, 703, 705, 742, 751, 801], "ζ = 1/4*": [-57, 24, 33, 62, 63, 77, 80, 86, 87, 103, 111, 139, 145, 154, 158, 177, 179, 187, 204, 206, 214, 219, 224, 226, 254, 281, 292, 316, 321, 330, 350, 359, 400, 403, 652, 658, 689, 703, 707, 742, 751, 804], "ζ = 1/2": [-52, 43, 50, 58, 65, 78, 86, 93, 105, 109, 120, 126, 137, 142, 152, 178, 183, 194, 204, 206, 212, 217, 224, 224, 256, 278, 295, 319, 320, 328, 346, 370, 393, 400, 654, 655, 691, 704, 708, 741, 751, 806]}}, "density_of_states": {"bin_width_cm-1": 50, "percent_of_modes": [3, 15, 13, 13, 11, 6, 10, 7, 1, 0, 0, 0, 0, 8, 6, 4, 0], "percent_imaginary": 0.9}, "mean_frequency_cm-1": null, "zero_point_energy_meV_per_atom": null, "vibrational_entropy_J_per_K_mol_atoms": null, "isochoric_heat_capacity_J_per_K_mol_atoms": null}, "ground_state": {"method": "r²SCAN+U", "program": "our DFT code", "energy_above_hull_meV_per_atom": 49, "magnetic_order": "antiferromagnetic", "kind_of_order_is_decided_in_this_method": false}, "notes_on_the_results": {"notes": ["There are imaginary modes at 4 of the 8 wavevectors that were calculated. The lowest calculated mode is 62i cm⁻¹ at Γ. It has 64% of its kinetic energy on O and 34% on Sr, and moves the atoms mostly along b. O moves furthest. So the crystal would distort at 0 K, unless zero-point motion prevents it. Heat can make such a structure stable, which harmonic phonons can't show.", "The sums over the modes don't count as values, since they need every mode to be real. With every imaginary mode, which is 0.9% of all, taken as a real one of the same size, the sums over the zone give a mean frequency of 293 cm⁻¹, a zero-point energy of 54.4 meV per atom, and at 298 K an entropy of 26.9 and a heat capacity of 20.4 J/(K·mol of atoms). The lowest gap in the spectrum runs from 428 to 651 cm⁻¹.", "The forces are those of its calculated antiferromagnetic order at 0 K.", "The remaining notes are on the crystal's structure and ground state.", "The magnetic order is undecided, since the lowest states are too close to rank with confidence.", "The gap depends on the order: in r²SCAN+U and on the same k-points, another state, with a net moment of 2.0 μB per formula unit, has a gap that is 0.19 eV narrower."]}, "run_times": {"this_property": ["Our DFT code, r²SCAN+U single point, 190 runs (spin-polarised): from 25 s (28 atoms, 4×4×4 k-mesh) to 2.0 min (56 atoms, 32 k-points) on 16 vCPUs, summing to 3.1 h.", "Our DFT code, PBEsol+U single point, 5 runs (28 atoms, spin-polarised): from 8 s (3×3×3 k-mesh) to 23 s (96 k-points) on 16 vCPUs (AMD EPYC), summing to 67 s.", "Our DFT code, PBEsol+U search for the lowest filling of the orbitals, 2 runs (28 atoms, spin-polarised, light settings): 12 s (9 k-points) and 62 s (8 k-points) on 4 vCPUs (AMD EPYC).", "Our DFT code, PBEsol+U relaxation, 2 runs (28 atoms, spin-polarised): 25 s (3×3×3 k-mesh, 5 steps) and 33 s (24 k-points, 9 steps) on 16 vCPUs (AMD EPYC).", "Our DFT code, PBEsol+U single point with band energies, 3 runs (28 atoms, 96 k-points, spin-polarised): from 32 s (bands at 91 k-points) to 50 s (bands at 15 k-points) on 16 vCPUs, summing to 2.0 min.", "Our DFT code, PBEsol+U DFPT permittivity and Born charges with their ground state (28 atoms, 36 k-points, further k-points of its own for the field's response, spin-polarised): 76 s on 16 vCPUs (AMD EPYC).", "phonopy, phonon spectrum and thermal properties from given force constants (14 atoms): 6 s on 4 vCPUs (AMD EPYC).", "phonopy, phonon density of states from given force constants (14 atoms): 3 s on 4 vCPUs (AMD EPYC).", "phonopy, phonon dispersion from given force constants (14 atoms): 1 s on 4 vCPUs (AMD EPYC).", "Together these used 52 vCPU-hours."]}}